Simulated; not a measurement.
{"formula": "DyGa2", "space_group": "P6/mmm", "property": "optical response and colour of a metal", "method": {"name": "r²SCAN", "program": "our DFT code", "known_error": "In our tests on 21 metals, its reflectance near 633 nm missed the measured one by 4 percentage points in the median, but by 19 to 28 in copper, TiN and AuAl₂, and in an earlier test by 38 in VN."}, "notes": ["The spectrum is that of independent particles, without local fields or spin–orbit coupling. The free electrons' damping isn't calculated, but taken as 0.1 eV. The transitions between bands are smeared by 0.1 eV, and their lifetimes, which would smooth peaks and dips, are left out.", "A reflectance is a flat surface's at normal incidence, and the colour is that of its mirror reflection in daylight. They and ε are means over polarisations. The film is free-standing and has that mean ε, and the sunlight is AM1.5G. The sphere is far smaller than the wavelength, and a value for a range is a mean over photon energy. The dip is the lowest clear local minimum from 390 to 750 nm, and its place is only rough.", "The 4f electrons of Dy are held in the core, so every transition from or to them is missing.", "The lowest plasmon is taken as the first energy at which ε₁ rises through zero with an ε₂ under 2, or under 5 if that zero is sharp. The strongest peak of energy loss can lie far higher. Over 8 eV ε₁ often grazes zero, so the plasmon can be many eV wide, and another zero could have counted. Its energy hasn't been tested against measurement.", "The remaining notes are on the crystal's structure and ground state.", "Dy is calculated as trivalent, with its 4f electrons held in the core, so their moment and levels are left out. Its PAW file is pslibrary's, regenerated with an added f projector that was set by agreement with VASP."], "caution": "The crystal's structure or ground state is in some doubt; see the notes after the results.", "values": {"unscreened_plasma_energy_of_free_electrons_eV": 4.89, "least_unscreened_plasma_energy_over_polarisations_eV": 4.32, "polarisation_of_plasmon_and_onset": "across c", "lowest_plasmon_eV": 14.25, "interband_onset_eV": null, "reflectance_percent": {"450 nm": 43, "550 nm": 45, "633 nm": 50, "650 nm": 52}, "permittivity_at_633_nm": {"ε1": 5.3, "ε2": 13}, "dip_in_reflectance": {"wavelength_nm": 440, "reflectance_percent": 43}, "interband_ε2": {"0.5 eV": 9.5, "0.75 eV": 8.4, "1 eV": 7.0, "1.25 eV": 10, "1.5 eV": 16, "2 eV": 13, "3 eV": 14, "5 eV": 10}, "colour_CIELAB": {"L*": 74, "a*": 1, "b*": 2, "C*": 2}, "sunlight_absorbed_by_an_opaque_piece_percent": 50, "daylight_through_a_10_nm_film_percent": 28, "width_of_hyperbolic_range_eV": 0.0, "absorption_of_a_small_sphere_in_water_um2_per_um3": {"400 to 700 nm": 13, "700 to 1350 nm": 7.3}, "mean_interband_ε2_from_800_to_2500_nm": 9.9}, "structure": {"cell": {"a": 4.169, "c": 4.105}, "sites": [["Dy", "1a", 0, 0, 0], ["Ga", "2d", "1/3", "2/3", 0.5]], "relaxed_in": "r²SCAN", "starting_structure": "a measured one from the Crystallography Open Database"}, "ground_state": {"method": "r²SCAN", "program": "our DFT code", "energy_above_hull_meV_per_atom": 0, "magnetic_order_without_4f_moments": "none"}, "notes_on_the_results": {"notes": ["The free electrons' plasma energy is 4.89 eV (5.2 across c and 4.3 along c). The plasmon is given for light polarised across c, where the crystal conducts best. That polarisation's ε₁ first rises through zero at 1.04 eV, but with an ε₂ of 9.0 that is too damped to count as a plasmon. The lowest zero that is sharp, or has little loss, is the plasmon at 14.25 eV.", "Up to 8 eV, the mean ε₂ of the transitions between bands has local peaks of 22 at 1.7 eV, 16 at 2.3 eV and 18 at 3.6 eV. For light polarised across c, the ε₂ of the transitions between bands is already over 1 at 0.3 eV, the lowest energy that is looked at, so no onset is given. A clear window, in which it stays under 1 just above the plasmon, is looked for only where the plasmon lies under 5 eV.", "At 633 nm, by axis, ε is −3.1 + 14i across c and 22 + 9.5i along c. Depending on the polarisation, it reflects 53% across c and 45% along c, a contrast of 8 points.", "Between 0.5 and 5 eV, a small sphere of it in water absorbs with its most prominent peak at 1.01 eV, where its cross-section for each volume is 11 μm² per μm³ and ε is −1.9 + 9.0i for the polarisation that absorbs most. By 5 eV that cross-section has risen further, to 51. The sphere's plasmon needs ε₁ near −3.5 and a small ε₂.", "From 5.84 eV to 6.80 eV, ε₁ is negative for one polarisation and positive for another, and that is the widest of several such stretches. But to count as hyperbolic it has to be larger in size than ε₂ in both, and no such range is 0.05 eV wide. Within that stretch it comes nearest at 6.16 eV, where ε is −5.3 + 6.8i across c and 0.78 + 7.0i along c.", "The remaining notes are on the crystal's structure and ground state.", "Learned potentials relaxed some other structures of this formula and put them higher, and DFT didn't calculate them, so one may still be lower."]}, "run_times": {"this_property": ["Our DFT code, r²SCAN single point with independent-particle optics (3 atoms, 11×11×11 k-mesh, 24 empty bands): 4.7 min on 4 vCPUs (AMD EPYC)."]}}